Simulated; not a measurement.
{"formula": "TiO2", "space_group": "P4_2/mnm", "property": "core-level shift in X-ray photoemission", "of": {"line": "Ti 2p", "reference": "titanium, in space group 194"}, "method": {"name": "r²SCAN without spin–orbit coupling, with a core electron taken out of one atom in a supercell of 48 atoms, and the valence electrons relaxed (ΔSCF). Our own script subtracts the reference crystal's result", "program": "VASP 6.6.1, with our DFT code and pydefect 0.10.1 for a charged supercell's images", "known_error": "In our tests on 16 lines of oxides with a gap, 11 shifts were 0.4 to 1.5 eV above the measured ones, by 1.1 on average, and the others, which were Ti's and those of the narrow-gap Bi₂O₂Se, were up to 0.8 below them."}, "notes": ["The hole leaves the supercell charged. The screening part includes a correction of +0.38 eV for its periodic images, with the electrons' permittivity of 6.6 to 7.8 that our DFT code gives in r²SCAN.", "Counted from the valence band's top, as the known error's measurements of such crystals are too, a shift tells as much of that top as of the atom's charge. Counted from the Fermi level, as most spectra are, the line would lie higher by up to that top's real distance from the conduction band. The top is r²SCAN's, whose error differs between kinds of state, so a small shift between two crystals with unlike tops may be the functional's.", "A positive shift is a higher binding energy than the reference's. The initial-state part is from the level's depth in the ground state, and the screening part is positive where the hole is screened less well than in the reference. Satellites, vibrations and surfaces are left out.", "The level's depth is from the crystal's own cell, and the screening part from two runs of the supercell with the same settings, with the hole and without. There the hole's atom is a species of its own, and the others may have softer PAW files.", "The reference was calculated at its measured structure.", "The remaining notes are on the crystal's structure and ground state.", "A real form can lie above another if it is made at high pressure or temperature. DFT can also misrank two forms, as r²SCAN puts rutile above anatase, and hcp Co above bcc.", "The gap in r²SCAN is typically 20 to 30% too narrow, by our tests."], "structure": {"cell": {"a": 4.597, "c": 2.954}, "sites": [["Ti", "2a", 0, 0, 0], ["O", "4f", 0.3046, 0.3046, 0]], "relaxed_in": "r²SCAN", "starting_structure": "a measured one from the Crystallography Open Database"}, "values": {"binding_energy_from_the_valence_band_top_eV": 455.82, "binding_energy_shift_eV": 2.02, "initial_state_part_eV": 0.38, "screening_part_eV": 1.64, "counted_from": "the valence band's top", "reference_counted_from": "the Fermi level"}, "measured": ["The measured binding energy of the core level of its Ti atoms is 456.11 eV, for the 2p3/2 line, counted from the valence band's top, by x-ray photoemission, on nanowires (Ghobadi et al., Scientific Reports, 2018)."], "ground_state": {"method": "r²SCAN", "program": "our DFT code", "energy_above_hull_meV_per_atom": 14, "magnetic_order": "none"}, "notes_on_the_results": {"notes": ["The remaining notes are on the crystal's structure and ground state.", "The crystal lies 14 meV per atom above another structure of this formula, a measured one (COD 7206075) in space group I4_1/amd."]}, "run_times": {"this_property": ["Our DFT code, r²SCAN DFPT permittivity and Born charges with their ground state (6 atoms, 300 k-points, further k-points of its own for the field's response): 8 s on 4 vCPUs (AMD EPYC).", "pydefect, image-charge correction: 2 s on 4 vCPUs (AMD EPYC).", "Its runs, timed or not, include those on its reference."]}}